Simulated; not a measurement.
{"formula": "BaSr2Au", "space_group": "R3m", "property": "orbital make-up of the electronic states", "method": {"name": "r²SCAN, with Löwdin's projections of the states", "program": "our DFT code", "known_error": "In our tests on 61 crystals, our DFT code and VASP agreed within 0.05 eV on a centre and 1 point on a share nine times in ten, but another choice of orbitals often changes a share by 10 to 60% of itself, and typically moves a centre by 0.1 eV, or by 0.3 for an early metal's d and 0.7 for a metal's p."}, "notes": ["Our DFT code projects the states on free atoms' orbitals, made orthogonal by Löwdin's method, and our own script averages over energy, so counts and shares are approximate.", "A shell's centre is the mean energy of the middle 80% of its filled states, over all its element's atoms, and its marks are the means around their 10% and 90% points. Its count includes its share of the bonds, so a formally empty shell has one too.", "Energies are from the Fermi level, and states are counted down to −12 eV, or −17 for Ba 5p. A shell may have gaps between its marks, so its centre is a mean and needn't be a level. Weight in a distant band can pull a mark far out, and the centre too.", "Densities of states are of both spins, and are converged to about 5%, except beside narrow peaks and in dips. Those at the Fermi level are averaged over about 0.1 eV, so beside a steep edge they take in its tail.", "The rest of the states lies in shells that aren't named, such as most elements' outer s, or in no orbital, as between the atoms. Most metals' empty p shells aren't projected on, so their neighbours' counts and shares take in part of that weight.", "The empty d shells of Ba and Sr are projected on for the shares, and not for the counts.", "The d shells of Ba and Sr are wide enough to take in part of the neighbours' states, so their weight at the Fermi level can be too high.", "These states are calculated without spin–orbit coupling, which would split Au 5d and Ba 5p.", "The remaining notes are on the crystal's structure and ground state.", "r²SCAN can give a metal moments that are too large, or that the real one lacks, and can choose the wrong order."], "caution": "The crystal's structure or ground state is in some doubt; see the notes after the results.", "structure": {"cell": {"a": 4.542, "c": 32.578}, "sites": [["Ba", "3a", 0, 0, 0], ["Sr", "3a", 0, 0, 0.2197], ["Sr", "3a", 0, 0, 0.4485], ["Au", "3a", 0, 0, 0.8342]], "relaxed_in": "r²SCAN", "starting_structure": "a calculated one from the Alexandria database"}, "values": {"filled_shells": {"Ba 5p": {"electrons_per_atom": 6.0, "centre_eV": -14.8, "lower_mark_eV": -14.9, "upper_mark_eV": -14.7}, "Au 5d": {"electrons_per_atom": 9.9, "centre_eV": -4.8, "lower_mark_eV": -4.9, "upper_mark_eV": -4.6}}, "states_at_the_fermi_level_per_eV_per_atom": 0.12, "mean_states_per_eV_per_atom_in_ranges_from_the_fermi_level": {"−1.5 to 0 eV": 0.72, "−0.3 to 0 eV": 0.77, "0 to 0.3 eV": 0.49, "0 to 1.5 eV": 1.25}, "shares_at_the_fermi_level_percent": {"Ba 5d": 36, "Sr 4d": 35, "Au 5d": 1, "the rest": 29}, "states_at_the_fermi_level_per_eV_per_atom_of_its_element": {"Ba 5d": 0.17, "Sr 4d": 0.083, "Au 5d": 0.004}}, "ground_state": {"method": "r²SCAN", "program": "our DFT code", "energy_above_hull_meV_per_atom": 23, "magnetic_order": "antiferromagnetic"}, "notes_on_the_results": {"notes": ["Within 1.5 eV of the Fermi level the density of states, per eV and atom and averaged over about 0.1 eV, is highest (1.73) at +1.20 eV. Within 1.5 eV of the Fermi level it is lowest (0.11) at +0.05 eV.", "The remaining notes are on the crystal's structure and ground state.", "Spin–orbit coupling takes the ground state's density of states at the Fermi level from 0.12 to 1.15 per eV per atom. So large a change may come from a sharp peak, and is then unreliable."]}, "run_times": {"this_property": ["Our DFT code, r²SCAN single point with density of states, 2 runs (8 atoms, 8×8×8 k-mesh, 17×17×17 k-mesh for the density of states, spin-polarised): 8.6 to 8.8 min each on 16 vCPUs (Intel Xeon).", "Of these, the runs added for the analysis of the shells (methods run: r²SCAN) used 2.4 vCPU-hours.", "Of these, the runs added for the analysis of the Fermi level (methods run: r²SCAN) used 2.3 vCPU-hours.", "A calculation may also rest on runs that weren't added for it."]}}